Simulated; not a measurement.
{"material": "amorphous SiO₂/largely crystalline HfO₂ with an oxide layer of 50% Ce and 50% Sc", "family": "dipole layers between amorphous silica and largely crystalline hafnia", "design": {"dopant": "Sc", "codopant": "Ce", "share": 50}, "added_cations_1e14_per_cm2": {"Ce": 3.63, "Sc": 3.63}, "method": "Learned potentials made this structure. NEP89 quenched the two films, and PET-MAD relaxed them, and then, with every mass set to 25 u, melted the middle of the stack at 5000 K, held it at 3200 K for 4.5 ps, cooled it to 1400 K in 9 ps and then to 100 K, and relaxed it. r²SCAN at 500 eV (PAW, Γ point, dipole correction) then relaxed it for up to 12 steps, towards 0.12 eV/Å. Atoms tagged 0 stayed where the potentials put them, and those tagged 2 moved as one body. The undoped stacks' and crystalline oxides' values were calculated beforehand in the DFT code, with the same PAW files. A threshold shift is the vacuum step of a blank, which is the same stack with a layer of HfO₂, less this stack's.", "check_against_measurements": "This method missed its check: for six elements, differences between mean shifts were 0.32 V off, where 0.25 was allowed and predicting no change gives 0.44. That supports a large change's direction, and not its size. The other quantities are unchecked. No measured shift was compared for Ce. Measured with Sc alone, in other stacks: −0.05 V for a whole film of its oxide, with fixed charge taken out (Adachi et al., ECS Transactions 11(4), 157, 2007).", "limits": "There is no silicon channel, gate metal or fixed charge, and the layer was put at the interface by hand. The potentials have no explicit long-range electrostatics. PET-MAD's energies favour large dipoles more than r²SCAN's do, so it probably exaggerates differences between layers. The slab's free faces can set its gap. The melt's height is fixed by an assumed volume for each oxide, which the added thickness mostly repeats.", "note": "This is one small glass. Its step scatters from glass to glass by 0.6 to 1.2 V, depending on the layer, so only the mean of many is a prediction. A state's shares are as the DFT code divides it among the atoms, and another division would give other shares.", "zero_of_the_shifts": "The blank only adds HfO₂ to HfO₂, which should shift nothing, yet its vacuum step lies 0.26 ± 0.05 V from that of the stack with no layer, for an unknown cause. So the zero of these shifts is unsure by about that much, and those from the blank were mostly more negative than the measured ones.", "threshold_shift_of_all_cells_V": {"mean": -0.417, "standard_error": 0.062, "cells": 126, "mean_from_the_stack_with_no_layer": -0.152}, "r2SCAN": {"vacuum_step_hafnia_less_silica_eV": -0.135, "slab_gap_eV": 0.669, "highest_filled_state_shares": {"O": 0.95, "Si": 0.0, "Hf": 0.05, "Sc": 0.0, "Ce": 0.0}, "lowest_empty_state_shares": {"O": 0.03, "Si": 0.0, "Hf": 0.0, "Sc": 0.0, "Ce": 0.97}, "threshold_shift_V": -1.542, "largest_force_left_eV_per_angstrom": 0.244, "dopants": {"Ce": {"effective_coordination_number": 4.26, "oxygen_bond_angstrom": 2.166, "share_of_its_oxygens_on_Si": 0.5, "share_of_its_oxygens_on_Hf": 0.5}, "Sc": {"effective_coordination_number": 5.04, "oxygen_bond_angstrom": 2.074, "share_of_its_oxygens_on_Si": 0.35, "share_of_its_oxygens_on_Hf": 0.74}}, "Si_O_Si_bridges": 38, "oxygens_on_one_Si": 20, "O_O_bonds": 0}, "structure_from_the_learned_potentials": {"cell_angstrom": [10.5, 10.5, 29.0], "elements": "O O O O Si O O Si Si Si O O Si O O O O Si Si O O O O O Si Si O Si O O O O O Si Si Si O Si Si Si Si O O O O O O Si O O O O O O O O O O Si Si Si O O Si O O Si O O O Si O O O Hf O O Hf O O O Hf O O Hf O Hf Hf O O O O Hf Hf Hf O O O Hf Hf O O O O O O O Hf Hf Hf Hf O O Hf Hf O O O O Hf O O Hf Hf O Hf O Hf O O O Hf O O O O O O Hf O O O O O Sc O Sc Sc O O O O O O O Ce Ce Ce O Ce O O O O Sc O", "tags": "0100101111100111011011101001101010000000011100100110101000010000011011102121121212222122211211122112222222111111122211111211211212121212222212111111111111111111111111", "positions_angstrom": [[6.782, 2.084, 7.426], [8.082, 7.972, 10.926], [2.41, 1.189, 8.224], [6.141, 0.869, 5.187], [0.388, 6.49, 16.366], [6.708, 7.78, 6.455], [8.651, 6.356, 13.012], [1.085, 2.909, 11.417], [10.213, 5.259, 9.693], [7.515, 7.284, 12.398], [3.708, 0.292, 10.548], [4.824, 8.987, 5.308], [7.979, 6.825, 6.873], [4.946, 2.045, 12.038], [3.545, 5.913, 11.516], [8.608, 5.48, 9.946], [10.348, 5.186, 8.108], [2.411, 0.553, 9.717], [8.785, 7.12, 9.772], [9.706, 1.882, 7.829], [3.978, 4.77, 13.799], [4.378, 8.311, 11.241], [4.892, 6.231, 9.51], [5.014, 4.557, 7.624], [4.891, 5.823, 14.775], [10.426, 5.354, 6.493], [1.465, 5.712, 6.041], [2.787, 5.053, 12.706], [9.253, 0.988, 10.212], [2.702, 5.34, 8.319], [0.557, 4.148, 10.447], [10.083, 3.88, 5.936], [2.355, 3.551, 12.252], [9.359, 0.531, 8.663], [7.016, 2.098, 5.814], [4.957, 0.007, 5.915], [5.346, 5.989, 5.365], [6.513, 0.741, 8.283], [1.21, 9.049, 7.947], [5.143, 7.518, 5.975], [9.977, 2.309, 6.282], [1.855, 9.986, 16.568], [10.427, 2.538, 12.434], [4.165, 6.486, 18.051], [9.336, 6.486, 5.998], [7.905, 10.429, 8.302], [1.926, 9.445, 9.411], [2.366, 6.455, 7.192], [0.948, 1.643, 5.948], [6.924, 3.341, 10.912], [5.973, 1.227, 9.771], [7.331, 5.355, 7.062], [10.183, 4.505, 19.719], [8.602, 1.874, 5.474], [4.34, 3.585, 9.898], [1.222, 7.476, 7.737], [6.362, 3.542, 5.413], [3.753, 7.246, 6.838], [2.174, 0.802, 6.628], [4.877, 6.796, 11.033], [5.979, 4.816, 6.343], [10.334, 9.829, 8.222], [5.356, 10.391, 7.512], [4.13, 4.898, 8.94], [1.809, 9.721, 6.599], [6.223, 6.447, 11.796], [5.508, 2.652, 10.629], [3.577, 0.885, 5.807], [2.005, 8.979, 13.159], [1.574, 6.065, 12.948], [1.333, 10.058, 18.11], [8.545, 7.534, 8.193], [7.502, 5.509, 21.987], [9.288, 1.618, 20.191], [2.25, 6.628, 22.284], [5.816, 6.658, 20.04], [1.518, 1.616, 10.554], [9.252, 1.377, 22.285], [2.664, 3.201, 16.03], [7.5, 8.036, 21.795], [7.18, 0.504, 12.641], [4.0, 4.045, 23.384], [3.992, 2.788, 21.8], [5.751, 8.001, 23.746], [2.25, 1.38, 22.285], [5.421, 9.135, 19.331], [5.752, 6.627, 22.278], [4.0, 9.294, 23.381], [2.253, 5.194, 23.813], [2.2, 3.663, 18.741], [1.928, 6.098, 16.248], [0.497, 8.035, 21.797], [1.414, 1.623, 16.105], [8.214, 2.481, 16.171], [3.879, 2.398, 19.534], [5.754, 5.193, 23.807], [0.498, 2.786, 21.802], [2.682, 0.971, 14.637], [5.999, 5.383, 17.988], [5.752, 1.378, 22.283], [9.251, 2.75, 23.755], [2.248, 8.002, 23.753], [5.75, 10.442, 23.81], [2.252, 10.444, 23.811], [4.0, 0.263, 21.991], [7.5, 2.785, 21.799], [8.198, 3.249, 14.182], [8.857, 8.694, 17.037], [7.255, 8.046, 19.691], [9.098, 5.002, 18.163], [5.784, 0.128, 17.989], [2.173, 9.134, 19.15], [7.491, 4.403, 16.628], [0.5, 9.29, 23.382], [7.501, 9.29, 23.38], [9.252, 10.44, 23.812], [4.755, 3.946, 18.533], [10.392, 9.266, 18.31], [5.763, 1.594, 20.083], [6.677, 10.126, 14.466], [8.2, 9.98, 15.753], [7.501, 0.26, 21.993], [3.047, 4.789, 17.326], [0.587, 7.719, 19.679], [9.25, 7.999, 23.75], [0.44, 2.694, 19.598], [2.211, 6.725, 20.173], [7.502, 4.044, 23.38], [9.405, 3.026, 17.858], [9.25, 5.193, 23.809], [7.682, 7.005, 17.818], [0.501, 4.042, 23.386], [2.176, 1.615, 20.272], [5.75, 2.753, 23.751], [6.213, 1.659, 15.104], [0.501, 0.259, 21.992], [0.503, 5.508, 21.993], [2.25, 2.752, 23.757], [9.253, 6.626, 22.28], [3.992, 8.038, 21.797], [9.157, 7.216, 20.142], [4.0, 5.511, 21.992], [9.832, 5.294, 16.044], [5.379, 9.716, 16.18], [3.964, 7.741, 19.602], [7.732, 9.582, 18.489], [7.589, 2.508, 19.587], [8.247, 5.171, 14.597], [10.475, 6.906, 10.108], [4.748, 10.276, 13.61], [0.999, 1.153, 18.108], [10.074, 1.817, 15.607], [6.987, 8.491, 13.329], [7.392, 4.516, 19.203], [4.816, 4.966, 16.166], [1.906, 7.83, 11.645], [8.381, 2.122, 12.005], [3.359, 9.213, 15.019], [0.105, 6.591, 18.02], [4.363, 2.245, 14.311], [10.272, 7.865, 15.805], [6.424, 5.897, 14.437], [4.048, 1.086, 18.065], [4.139, 7.255, 14.696], [5.208, 10.358, 11.658], [7.119, 1.64, 17.716]]}, "structure_after_r2SCAN": {"cell_angstrom": [10.5, 10.5, 29.0], "elements": "O O O O Si O O Si Si Si O O Si O O O O Si Si O O O O O Si Si O Si O O O O O Si Si Si O Si Si Si Si O O O O O O Si O O O O O O O O O O Si Si Si O O Si O O Si O O O Si O O O Hf O O Hf O O O Hf O O Hf O Hf Hf O O O O Hf Hf Hf O O O Hf Hf O O O O O O O Hf Hf Hf Hf O O Hf Hf O O O O Hf O O Hf Hf O Hf O Hf O O O Hf O O O O O O Hf O O O O O Sc O Sc Sc O O O O O O O Ce Ce Ce O Ce O O O O Sc O", "tags": "0100101111100111011011101001101010000000011100100110101000010000011011102121121212222122211211122112222222111111122211111211211212121212222212111111111111111111111111", "positions_angstrom": [[6.782, 2.084, 7.426], [7.946, 7.8, 10.977], [2.41, 1.189, 8.224], [6.141, 0.869, 5.187], [0.007, 6.022, 16.076], [6.708, 7.78, 6.455], [8.456, 5.895, 12.883], [0.919, 2.819, 11.351], [10.088, 5.188, 9.667], [7.432, 7.025, 12.444], [3.65, 0.382, 10.497], [4.824, 8.987, 5.308], [7.979, 6.825, 6.873], [4.904, 2.001, 12.02], [3.389, 5.873, 11.295], [8.48, 5.409, 9.834], [10.348, 5.186, 8.108], [2.336, 0.544, 9.7], [8.675, 7.046, 9.77], [9.706, 1.882, 7.829], [3.923, 4.651, 13.487], [4.24, 8.284, 11.092], [4.945, 6.225, 9.457], [5.014, 4.557, 7.624], [4.713, 5.627, 14.6], [10.426, 5.354, 6.493], [1.465, 5.712, 6.041], [2.68, 4.96, 12.492], [9.25, 0.919, 10.216], [2.702, 5.34, 8.319], [0.406, 4.038, 10.367], [10.083, 3.88, 5.936], [2.246, 3.462, 12.07], [9.359, 0.531, 8.663], [7.016, 2.098, 5.814], [4.957, 0.007, 5.915], [5.346, 5.989, 5.365], [6.513, 0.741, 8.283], [1.21, 9.049, 7.947], [5.143, 7.518, 5.975], [9.977, 2.309, 6.282], [1.534, 9.507, 16.321], [10.288, 2.502, 12.403], [3.771, 6.128, 17.67], [9.336, 6.486, 5.998], [7.905, 10.429, 8.302], [1.918, 9.421, 9.405], [2.366, 6.455, 7.192], [0.948, 1.643, 5.948], [6.876, 3.312, 10.951], [5.957, 1.224, 9.752], [7.331, 5.355, 7.062], [9.923, 4.019, 19.404], [8.602, 1.874, 5.474], [4.324, 3.579, 9.889], [1.222, 7.476, 7.737], [6.362, 3.542, 5.413], [3.753, 7.246, 6.838], [2.174, 0.802, 6.628], [4.766, 6.778, 10.963], [5.979, 4.816, 6.343], [10.334, 9.829, 8.222], [5.356, 10.391, 7.512], [4.13, 4.898, 8.94], [1.809, 9.721, 6.599], [5.997, 6.424, 11.888], [5.468, 2.631, 10.63], [3.577, 0.885, 5.807], [1.838, 8.924, 12.991], [1.472, 5.979, 12.764], [0.859, 9.489, 17.792], [8.545, 7.534, 8.193], [7.081, 4.953, 21.65], [8.868, 1.067, 19.877], [1.83, 6.072, 21.946], [5.406, 6.154, 19.676], [1.343, 1.51, 10.512], [8.832, 0.82, 21.948], [2.507, 3.042, 15.47], [7.079, 7.479, 21.458], [6.991, 0.178, 12.426], [3.58, 3.488, 23.046], [3.571, 2.232, 21.463], [5.33, 7.445, 23.409], [1.829, 0.823, 21.948], [5.028, 8.66, 19.067], [5.332, 6.071, 21.941], [3.579, 8.737, 23.044], [1.832, 4.638, 23.476], [1.653, 2.875, 17.844], [1.567, 5.77, 15.821], [0.077, 7.478, 21.46], [1.366, 1.4, 16.194], [8.054, 1.918, 15.997], [3.493, 1.942, 19.163], [5.333, 4.636, 23.47], [0.078, 2.229, 21.465], [2.696, 0.673, 14.728], [5.645, 4.956, 17.728], [5.331, 0.821, 21.946], [8.831, 2.193, 23.418], [1.827, 7.445, 23.416], [5.33, 9.885, 23.473], [1.831, 9.887, 23.474], [3.579, -0.294, 21.654], [7.079, 2.229, 21.462], [8.015, 2.78, 14.025], [8.37, 8.384, 16.64], [6.86, 7.543, 19.364], [8.74, 4.57, 17.944], [5.436, -0.273, 17.839], [1.701, 8.608, 18.872], [7.18, 3.909, 16.396], [0.08, 8.734, 23.045], [7.081, 8.733, 23.043], [8.831, 9.884, 23.475], [4.203, 3.622, 18.293], [9.941, 8.647, 17.913], [5.309, 1.066, 19.695], [6.5, 9.922, 14.28], [8.069, 10.061, 15.607], [7.081, -0.296, 21.656], [2.67, 4.474, 16.933], [0.186, 7.156, 19.368], [8.829, 7.442, 23.412], [-0.004, 2.139, 19.295], [1.823, 6.166, 19.827], [7.082, 3.487, 23.043], [8.954, 2.53, 17.732], [8.829, 4.636, 23.472], [7.253, 6.55, 17.511], [0.081, 3.485, 23.049], [1.802, 1.238, 19.914], [5.329, 2.196, 23.414], [5.988, 1.394, 14.915], [0.081, -0.298, 21.655], [0.082, 4.951, 21.656], [1.829, 2.196, 23.42], [8.832, 6.07, 21.943], [3.572, 7.481, 21.46], [8.738, 6.592, 19.767], [3.579, 4.955, 21.655], [9.544, 4.734, 15.836], [5.27, 9.332, 15.963], [3.545, 7.268, 19.301], [7.338, 9.119, 18.194], [7.226, 2.063, 19.291], [7.978, 4.729, 14.492], [10.356, 6.821, 10.139], [4.62, 9.968, 13.416], [0.476, 0.537, 17.916], [10.088, 1.596, 15.552], [7.162, 8.189, 13.535], [6.999, 4.06, 18.943], [4.521, 4.614, 15.883], [1.775, 7.754, 11.528], [8.264, 1.919, 11.963], [3.228, 9.035, 14.91], [-0.124, 6.015, 17.726], [4.18, 2.176, 14.225], [9.709, 7.319, 15.542], [6.265, 5.703, 14.427], [3.642, 0.685, 17.619], [3.935, 7.031, 14.505], [5.124, 10.263, 11.526], [6.759, 1.197, 17.488]]}, "run_times": ["melt and quench of 2 cells with the learned potential PET-MAD, 64 runs (166 atoms): 2,159 to 4,455 s each on 4 vCPUs (AMD EPYC, Intel Xeon).", "r²SCAN relaxation, 127 runs (166 atoms): 387 to 5,953 s each on 16 vCPUs (AMD EPYC, Intel Xeon).", "HSE06 single point, 4 runs (166 atoms): 468 to 1,099 s each on 16 vCPUs (AMD EPYC, Intel Xeon)."]}